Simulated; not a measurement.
{"formula": "Sc6GaBi2", "space_group": "P-62m", "property": "Bader charges", "method": {"name": "r²SCAN, with Bader's analysis of the density", "program": "our DFT code", "known_error": "In our tests on over 100 crystals, our DFT code's and VASP's mean charges of an element differed by 0.01 e in the median, and by about 0.3 e at most, in perchlorates, where our DFT code's match a calculation with all the electrons."}, "notes": ["A Bader charge is not an oxidation state: in a salt it's usually smaller, and in an alloy it also counts how the atoms share the space.", "Our own script averages the atoms' charges, and gives any maximum of the density on a bond between two like atoms of a non-metal or metalloid to those atoms.", "Electrons between the atoms, as in an electride, count as an atom's unless the density has a maximum there.", "The values leave out spin–orbit coupling.", "The remaining notes are on the crystal's structure and ground state.", "r²SCAN can give a metal moments that are too large, or that the real one lacks, and can choose the wrong order."], "values": {"mean_charges_e": {"Sc": 1.22, "Ga": -2.93, "Bi": -2.2}, "mean_basin_volumes_Å3": {"Sc": 15.1, "Ga": 37.0, "Bi": 43.2}}, "structure": {"cell": {"a": 7.684, "c": 4.181}, "sites": [["Sc", "3f", 0.3972, 0, 0], ["Sc", "3g", 0.7637, 0, 0.5], ["Ga", "1a", 0, 0, 0], ["Bi", "2d", "1/3", "2/3", 0.5]], "relaxed_in": "r²SCAN", "starting_structure": "a calculated one from the Alexandria database"}, "ground_state": {"method": "r²SCAN", "program": "our DFT code", "energy_above_hull_meV_per_atom": 0, "magnetic_order": "ferromagnetic"}, "run_times": {"this_property": ["Our DFT code, r²SCAN single point with Bader charges (9 atoms, 576 k-points, spin-polarised): 2.3 min on 4 vCPUs (AMD EPYC)."]}}